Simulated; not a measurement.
{"formula": "Na2CaThF8", "space_group": "I-4m2", "property": "spin–orbit splittings at the band edges", "method": {"name": "r²SCAN with spin–orbit coupling", "program": "dft", "known_error": "In our tests on 11 semiconductors with no atom heavier than tellurium, r²SCAN's split-off energies were typically 5% under the measured ones (in Carrier and Wei, arXiv:cond-mat/0403409), while its gaps are usually too narrow, and its spin splittings have had only one test against measurement (Sakano et al., arXiv:1205.3005)."}, "notes": ["The bands, and so the gap, were made self-consistent with spin–orbit coupling, with no atom moved.", "Coordinates of k are in the reciprocal axes of the conventional cell.", "The remaining notes are on the crystal's structure and ground state.", "The gap of a halide in r²SCAN is typically 25 to 35% too narrow, by our tests."], "structure": {"cell": {"a": 5.511, "c": 10.996}, "sites": [["Na", "2a", 0, 0, 0], ["Na", "2c", 0, 0.5, 0.25], ["Ca", "2b", 0, 0, 0.5], ["Th", "2d", 0, 0.5, 0.75], ["F", "16j", 0.2377, 0.2523, 0.6264]], "relaxed_in": "r²SCAN", "starting_structure": "a calculated one from the Alexandria database"}, "values": {"r²SCAN_gap_without_the_coupling_eV": 7.71, "r²SCAN_gap_with_the_coupling_eV": 7.65, "valence_top_at": "Γ", "conduction_bottom_at": "near k = (0.46, 0, 0.13)", "valence_spin_splitting_meV": 0, "valence_spin_splitting_coefficient_α_eV_Å": "under 0.05", "conduction_spin_splitting_meV": 15}, "ground_state": {"method": "r²SCAN", "program": "dft", "energy_above_hull_meV_per_atom": 6, "magnetic_order": "none"}, "notes_on_the_results": {"notes": ["Without the coupling, neither edge is a threefold level that lies clear of the other bands, so no split-off energy is given.", "Spins at the valence edge: the band's two branches lie within 1 meV of each other. Near Γ they have no splitting that is linear in k, or one with a coefficient under 0.05 eV Å. The fit gives about 0.023, which is too small to be resolved here.", "Spins at the conduction edge: the band's two branches lie 15 meV apart. The edge is a valley away from the k-points at which time reversal makes them meet, so it has no linear coefficient. Of such points the band comes nearest to the edge at the zone-boundary point k = (0.5, 0, 0.5), 6.4 meV higher, near which its branches part by 2αk, with α of 0.05 eV Å roughly along [3 0 1] and next to nothing across it."]}, "run_times": {"this_property": ["r²SCAN+SOC single point with band energies (12 atoms, 75 k-points, with a search for the band edges over many further k-points): 31 s on 16 vCPUs (Intel Xeon)."]}}